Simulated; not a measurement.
{"formula": "MgGeO3", "space_group": "C2/c", "property": "surface energy and band edges", "of": {"face": "(1 1 0)", "termination": "O, with Mg at 0.43 Å beneath it as cut"}, "method": {"name": "r²SCAN on a slab, with HSE06 for the band edges that are marked so", "program": "dft", "known_error": "In our tests on ten faces, ionisation energies were on average 0.4 eV off in HSE06 and 0.8 in r²SCAN, and up to 1.1 and 1.7 too low (MgO), and seven faces' affinities 0.3 and 0.4 eV off on average, and up to 0.9 and 1.2; the surface energy is untested."}, "notes": ["The band edges are the crystal's own, and leave out the face's states in the gap.", "The cut breaks 17.9 Mg–O (2.07 to 2.13 Å) bonds per nm², for the two new faces together.", "The slab is bare and stoichiometric. A learned potential (PET-OMat) chose its cut and starting positions, from which r²SCAN relaxed it, with its middle held. A reconstruction may have been missed.", "The remaining notes are on the crystal's structure and ground state.", "The gap in r²SCAN is typically 20 to 30% too narrow, by our tests."], "structure": {"cell": {"a": 9.603, "b": 8.932, "c": 5.162, "beta": 100.84}, "sites": [["Mg", "4e", 0, 0.0925, 0.25], ["Mg", "4e", 0, 0.7304, 0.25], ["Ge", "8f", 0.1997, 0.4052, 0.29], ["O", "8f", 0.116, 0.0904, 0.6309], ["O", "8f", 0.1172, 0.2566, 0.1182], ["O", "8f", 0.1389, 0.4302, 0.5982]], "relaxed_in": "r²SCAN", "starting_structure": "a measured one from the Crystallography Open Database", "slab": {"atoms": 60, "thickness_A": 19.5, "surface_cell": {"a": 5.16, "b": 6.56, "gamma": 82.1}}}, "values": {"surface_energy_J_per_m2": 1.03, "ionisation_energy_eV": 7.34, "electron_affinity_eV": 3.9, "ionisation_energy_hse06_eV": 8.18, "electron_affinity_hse06_eV": 3.59, "gap_at_face_eV": 3.33, "filled_surface_states_above_valence_top_eV": 0.12, "tensile_surface_stress_averaged_over_directions_N_per_m": 1.0, "outer_atoms_move_out_from_slab_middle_A": {"O": 0.05}}, "ground_state": {"method": "r²SCAN", "program": "dft", "energy_above_hull_meV_per_atom": 0, "magnetic_order": "none"}, "run_times": {"this_property": ["The learned potential PET-OMat, first guess at the structure, which DFT may not use (20 atoms): 10 s on 4 vCPUs (AMD EPYC).", "The learned potential PET-OMat, screening and relaxations of candidate slabs, 4 runs: from 2.7 min (at most 128 atoms, 1 face) to 8.8 min (at most 128 atoms, 13 faces) on 16 vCPUs, summing to 19 min.", "r²SCAN relaxation in a fixed cell, 6 runs (cell with vacuum): from 66 s (40 atoms, 12 k-points, 4 steps) to 2.0 min (100 atoms, 8 k-points, 3 steps) on 16 vCPUs, summing to 9.2 min.", "r²SCAN single point, 8 runs (cell with vacuum): from 10 s (60 atoms, 4 k-points) to 1.9 min (100 atoms, 12 k-points) on 16 vCPUs, summing to 5.4 min.", "r²SCAN single point, 4 runs: from 6 s (20 atoms, 80 k-points) to 15 s (40 atoms, 6 k-points, cell with vacuum) on 4 vCPUs (AMD EPYC), summing to 37 s.", "r²SCAN single point with band energies, 3 runs (cell with vacuum): from 96 s (60 atoms, 16 k-points, bands at 29 k-points) to 2.1 min (80 atoms, 16 k-points, bands at 20 k-points) on 16 vCPUs, summing to 5.6 min.", "r²SCAN single point with band energies, 2 runs (20 atoms, bands at 1 k-point): 6 s (30 k-points) and 7 s (32 k-points) on 4 vCPUs (AMD EPYC).", "HSE06 single point with band energies (20 atoms, 30 k-points, bands at 1 k-point): 75 s on 16 vCPUs (AMD EPYC).", "HSE06 single point, 3 runs (cell with vacuum): from 4.0 min (40 atoms, 6 k-points) to 11 min (60 atoms, 4 k-points) on 16 vCPUs, summing to 20 min.", "Together these used 16 vCPU-hours.", "These runs were for 3 cuts of its faces together."]}}